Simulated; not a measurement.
{"formula": "NiCr11S16", "space_group": "P-1", "property": "electric field gradients and quadrupole couplings", "method": {"name": "r²SCAN", "program": "our DFT code", "known_error": "In our tests on 74 crystals, none a known magnet or with a U, 83 quadrupole couplings lay typically 10% from the measured ones, but small ones can be far off, and in four salts with nearly degenerate d orbitals Fe's Mössbauer splittings were mostly 1.6 to 3 times too large."}, "notes": ["The gradients are for atoms at rest. Vzz is the tensor's principal value of largest size. A coupling is the size of eQVzz/h, for the isotope's tabulated quadrupole moment Q (Stone, IAEA, INDC(NDS)-0833, 2021). A site's number counts its element's sites in the structure's order.", "The gradient at Ni is less sure than the known error says. In our repeats of gradients over 0.3 × 10²¹ V/m² that passed our other checks, our DFT code's and VASP's sizes differed by over a quarter at 17 of 48 sites of Ni and 12 of 44 of Ir, against 4% of all others.", "The gradients are those of the magnetic state, whose order, uneven filling of the orbitals or slight distortion can give a site a gradient or an asymmetry that the structure's symmetry forbids. Where it makes a site's atoms differ, the largest is given. An NQR line leaves out the hyperfine field of that order, which would split it.", "The remaining notes are on the crystal's structure and ground state.", "Without a U, r²SCAN can turn an insulating sulfide or selenide with moments into a metal, as r²SCAN did GaV₄S₈ in our tests, though most such metals had no gap in HSE06 either.", "r²SCAN can give a metal moments that are too large, or that the real one lacks, and can choose the wrong order.", "r²SCAN's large moments on Cr made several metals' volumes over 5% too large in our tests."], "caution": "Some of these results are doubtful; see the notes after them.", "values": {"sites": {"Ni": {"Vzz_1e21_V_per_m2": -2.62, "asymmetry": 0.91, "isotope": "61Ni", "quadrupole_coupling_size_MHz": 10.3, "highest_NQR_line_MHz": 5.8}, "Cr1": {"Vzz_1e21_V_per_m2": -2.04, "asymmetry": 0.54, "isotope": "53Cr", "quadrupole_coupling_size_MHz": 7.39, "highest_NQR_line_MHz": 3.87}, "Cr2": {"Vzz_1e21_V_per_m2": 0.42, "asymmetry": 0.67, "isotope": "53Cr", "quadrupole_coupling_size_MHz": 1.51, "highest_NQR_line_MHz": 0.812}, "Cr3": {"Vzz_1e21_V_per_m2": 0.99, "asymmetry": 0.14, "isotope": "53Cr", "quadrupole_coupling_size_MHz": 3.58, "highest_NQR_line_MHz": 1.8}, "Cr4": {"Vzz_1e21_V_per_m2": -2.02, "asymmetry": 0.27, "isotope": "53Cr", "quadrupole_coupling_size_MHz": 7.34, "highest_NQR_line_MHz": 3.71}, "Cr5": {"Vzz_1e21_V_per_m2": 0.66, "asymmetry": 0.83, "isotope": "53Cr", "quadrupole_coupling_size_MHz": 2.38, "highest_NQR_line_MHz": 1.32}, "Cr6": {"Vzz_1e21_V_per_m2": -0.95, "asymmetry": 0.16, "isotope": "53Cr", "quadrupole_coupling_size_MHz": 3.46, "highest_NQR_line_MHz": 1.74}, "S1": {"Vzz_1e21_V_per_m2": -2.9, "asymmetry": 0.53, "Vzz_axis": "at 59° to its shortest bond (to Cr)", "isotope": "33S", "quadrupole_coupling_size_MHz": 4.87, "highest_NQR_line_MHz": 2.55}, "S2": {"Vzz_1e21_V_per_m2": 2.1, "asymmetry": 0.24, "Vzz_axis": "at 63° to its shortest bond (to Cr)", "isotope": "33S", "quadrupole_coupling_size_MHz": 3.53, "highest_NQR_line_MHz": 1.78}, "S3": {"Vzz_1e21_V_per_m2": 2.95, "asymmetry": 0.37, "Vzz_axis": "at 62° to its shortest bond (to Cr)", "isotope": "33S", "quadrupole_coupling_size_MHz": 4.94, "highest_NQR_line_MHz": 2.53}, "S4": {"Vzz_1e21_V_per_m2": -2.58, "asymmetry": 0.55, "Vzz_axis": "at 50° to its shortest bond (to Cr)", "isotope": "33S", "quadrupole_coupling_size_MHz": 4.34, "highest_NQR_line_MHz": 2.28}, "S5": {"Vzz_1e21_V_per_m2": 2.5, "asymmetry": 0.29, "Vzz_axis": "towards a neighbouring Cr", "isotope": "33S", "quadrupole_coupling_size_MHz": 4.19, "highest_NQR_line_MHz": 2.12}, "S6": {"Vzz_1e21_V_per_m2": -2.96, "asymmetry": 0.28, "Vzz_axis": "at 60° to its shortest bond (to Cr)", "isotope": "33S", "quadrupole_coupling_size_MHz": 4.97, "highest_NQR_line_MHz": 2.52}, "S7": {"Vzz_1e21_V_per_m2": 2.83, "asymmetry": 0.42, "Vzz_axis": "towards a neighbouring Cr", "isotope": "33S", "quadrupole_coupling_size_MHz": 4.75, "highest_NQR_line_MHz": 2.45}, "S8": {"Vzz_1e21_V_per_m2": -2.33, "asymmetry": 0.07, "Vzz_axis": "at 58° to its shortest bond (to Cr)", "isotope": "33S", "quadrupole_coupling_size_MHz": 3.91, "highest_NQR_line_MHz": 1.96}}}, "structure": {"cell": {"a": 6.958, "b": 8.177, "c": 8.278, "alpha": 93.2, "beta": 91.05, "gamma": 90.55}, "sites": [["Ni", "1a", 0, 0, 0], ["Cr", "1h", 0.5, 0.5, 0.5], ["Cr", "2i", 0.0107, 0.7499, 0.7325], ["Cr", "2i", 0.2404, 0.0027, 0.5156], ["Cr", "2i", 0.2463, 0.7524, 0.2488], ["Cr", "2i", 0.2591, 0.4898, 0.9817], ["Cr", "2i", 0.4859, 0.7669, 0.767], ["S", "2i", 0.0095, 0.7028, 0.0283], ["S", "2i", 0.0014, 0.7973, 0.4541], ["S", "2i", 0.2409, 0.9613, 0.796], ["S", "2i", 0.2419, 0.0459, 0.2198], ["S", "2i", 0.2556, 0.5498, 0.7055], ["S", "2i", 0.2591, 0.4492, 0.2783], ["S", "2i", 0.4916, 0.7055, 0.0425], ["S", "2i", 0.4933, 0.8003, 0.4694]], "relaxed_in": "r²SCAN", "starting_structure": "a calculated one from the Materials Project"}, "ground_state": {"method": "r²SCAN", "program": "our DFT code", "energy_above_hull_meV_per_atom": 12, "magnetic_order": "ferrimagnetic", "kind_of_order_is_decided_in_this_method": false}, "notes_on_the_results": {"notes": ["By Löwdin's projections, S1's p orbital along the axis of Vzz holds 1.62 electrons, and the two across it 1.58 each on average; S3's p orbital along the axis of Vzz holds 1.54 electrons, and the two across it 1.57 each on average; S6's p orbital along the axis of Vzz holds 1.63 electrons, and the two across it 1.57 each on average. These counts move charge from anions to cations, so they compare only between sites with like neighbours, and to about 0.03 electron. In our tests an imbalance of under 0.2 electron followed the gradient poorly.", "At Ni, Cr1, Cr2, Cr3, Cr4, Cr5 and Cr6, a coarser mesh of k-points may change the gradient by up to a quarter, or by 0.04 × 10²¹ V/m² where it is small.", "Where the asymmetry is near 1, Vzz's sign and axis say little.", "The remaining notes are on the crystal's structure and ground state.", "The magnetic order is undecided, since the lowest states are too close to rank with confidence.", "The ground state's Fermi level lies about 0.6 eV above a gap of about 0.3 eV, with 3 electrons between them for every 28 atoms."]}, "run_times": {"this_property": ["Our DFT code, r²SCAN single point with electric field gradients, 2 runs (28 atoms, spin-polarised): 1.9 min (120 k-points) and 2.9 min (224 k-points) on 16 vCPUs (AMD EPYC).", "Our DFT code, r²SCAN single point (28 atoms, 180 k-points, spin-polarised): 3.2 min on 16 vCPUs (AMD EPYC).", "Together these used 2.1 vCPU-hours."]}}